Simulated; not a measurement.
{"step": "AlH(CH3)2* → Al(CH3)2* + H*", "covered_by": "F*, 14 in the cell, or 13.0 a nm²", "face": "RuAl(100)", "about": "Part of a network of reactions for the thermal atomic layer deposition of RuAl on itself. The slab was cut from the crystal at rev-vdW-DF2's lattice (a = 2.993 Å), and is 8.8 Å thick, with its lowest 57% of atoms held and Al outermost. In rev-vdW-DF2 it had the lowest surface energy of 8 endings of 5 low-index faces that aren't polar, each in its smallest cell, at chemical potentials midway between those of the film's equilibria with its two neighbouring solids. In rev-vdW-DF2's tests of this slab with Cl, CO and an adatom, a finer k-mesh than the energies' moved an energy of adsorption by up to 0.02 eV (0.9%), a wider cell (where the site was the same) by 0.02 eV (0.9%), and more held layers by 0.02 eV (1.2%), where the percentages are of those energies' mean size.", "method": "Plane-wave PAW DFT in our DFT code. rev-vdW-DF2 made the structures and vibrations, from starts that learned potentials proposed, and r²SCAN+rVV10, optB88-vdW and RPBE are single points on those structures. optB88-vdW is close kin to rev-vdW-DF2, so their agreement shows little. RPBE has no dispersion, so it binds large fragments too weakly, to the slab and to each other. A star marks what is adsorbed. Energies are electronic, with no zero-point energy unless they say so. PET-MAD ran with D3 dispersion. The slab is Al48Ru36, with its lowest 48 atoms held, in a cell of 1.07 nm² by 27.5 Å, with a dipole correction. Its k-mesh is 2×2 shifted for structures and 3×3 for energies, which are extrapolated from a Gaussian smearing of 0.2 eV. Each energy had a search for lower electronic states. rev-vdW-DF2's also tested for a magnet, and the other methods have spin only where it found one. In a bond or a structure the slab's atoms are marked (s) and the layer's (l), and z is from the slab's highest atom under the layer alone. Atoms count as bonded within 1.22 times the sum of their covalent radii plus 0.1 Å, and hollows of different stacking aren't told apart. Wavenumbers are with the slab held still, so by the reduced mass the stretch of a bond to one of its atoms is too low, by up to about half where that atom is much the lighter. The layer is held still too, so the stretch of a heavy atom's bond to one of its light atoms can be several times too low. The layer's copies are spectators, and whatever the equation names is added to them. Every structure has that same count, which stay whole on the slab but are arranged anew, and its energy is taken against the layer alone, as its own search arranged it, which needn't be the lowest way. What is added can squeeze the spectators into the rest of a small cell, which can cost more than on a wide face at this coverage. Only a metal atom that is added, bare or in a complex, may bond to spectators, and not if one of its ligands is their like. Any other bond to one counts as another species, and so as another step. Whether such a layer would form, or last at a process's temperature, isn't tested here. Each reactant and product is at its lowest found, in a cell of its own with the whole layer. But AlH(CH3)2* was sought by landing the free molecule, so a lower form may lie behind a barrier. A path may pass through such a form, and the values still count from the given one.", "the_layer_alone_in_rev-vdW-DF2": {"copies_by_their_bonds": {"F to 2 Al": 10, "F to 1 Al": 4}, "it_rebuilds_the_face": "It moves atoms of the slab by up to about 1.0 Å."}, "search": "The learned potential PET-MAD began 18 scans and 40 guesses with the bonds half made, tried tops in 80 further arrangements of the spectators, and refined the lowest. DFT tried 1 of its lowest paths, and a lower one may exist. Moves between sites, of the spectators too, are taken to be faster than the step.", "known_errors": ["Against 15 barriers of small molecules on Ru, Rh, Ir and NiAl, derived from measurements (three are those of functionals that match molecular beams, one of them RPBE), the mean absolute error was 0.41 eV (46% of the mean size) in rev-vdW-DF2, 0.50 (55%) in r²SCAN+rVV10, 0.35 (39%) in optB88-vdW and 0.16 (18%) in RPBE. On average rev-vdW-DF2 put the 7 from the gas 0.56 eV (77%) too low, the 5 splittings on the surface 0.29 eV (31%) too low and the 3 recombinations 0.28 eV (22%) too high. In rev-vdW-DF2, 29 differences between them of over 0.2 eV (0.87 on average) were 58% off, and 86% had the right sign. So rev-vdW-DF2 missed our pass mark (0.2 eV and 25%, with differences under 50% off and 85% right in sign). RPBE met it. Trends between faces are barely tested. No measured case had a halogen, a precursor or a large ligand, or was on Mo or a silicide.", "In all 26 whole reactions that were checked against tabulated enthalpies (of metal halides, carbonyls and RuO₄), all four methods put the way from the gaseous precursor to the film too far uphill, by a mean 1.6 to 1.9 eV a molecule (47% to 57% of the mean size). Their spread doesn't show this error, and how it's shared among the steps is unknown.", "That check is of clean faces. Among spectators only two values were checked, water's binding among O on Ru and CO's barrier to burning among O on Rh (with 0.44 of a layer, against the measured 0.5), and the mean absolute error was 0.18 eV (20% of the mean size) in rev-vdW-DF2, 0.33 (37%) in r²SCAN+rVV10, 0.18 (21%) in optB88-vdW and 0.27 (30%) in RPBE. These are too few for a pass.", "A lower arrangement may exist. A fragment that is no step's reactant has seldom had such a start.", "Of 161 random states and tops on covered faces, a search twice as long from another seed found one lower by over 0.1 eV for 29 (18%), by 1.12 eV at most, and only a higher one for 25. It found one for 1 of the 2 that had none.", "In 14 random cases with no spin in the narrower cells, VASP's r²SCAN+rVV10 gave the saddles' heights over their two ends within 0.008 eV of this program's on average (1.0% of their mean size), and 0.04 eV at worst."], "outcome": "On the lowest proposed path DFT found no saddle, and its start relaxed straight to the products. The top is no stationary point: DFT relaxed it with its reacting coordinates held where PET-MAD's path was highest, and with springs on any other bond within the adsorbate that was about to part.", "reaction_energy_eV": {"covered": {"rev-vdW-DF2": -1.58, "r²SCAN+rVV10": -1.7, "optB88-vdW": -1.46, "RPBE": -1.68, "range": "0.24 eV, 15% of their mean size (0.24 eV without RPBE)", "signs": "agree"}, "clean": {"rev-vdW-DF2": 0.85, "r²SCAN+rVV10": 1.06, "optB88-vdW": 0.81, "RPBE": 0.76}}, "in_rev-vdW-DF2": {"apart": {"AlH(CH3)2*": "H to 1 Al; Al to a spectator's F", "Al(CH3)2*": "no bond to the slab; Al to a spectator's F (×2)", "H*": "H to 1 Ru"}, "along_the_path": {"top": {"eV_against_the_top_on_the_structures_mesh": 0.0, "parting_Al1–H10_Å": 2.56, "bonded": "Al to 1 Al; C to 1 Al; H to 1 Al and 1 Ru; Al to a spectator's F (×3)"}, "after": {"eV_against_the_top_on_the_structures_mesh": -0.12, "parting_Al1–H10_Å": 2.28, "bonded": "C to 1 Al; H to 1 Al and 1 Ru; Al to a spectator's F (×3)"}}, "at_the_top": {"bonds_to_the_slab_Å": {"Al1–Al(s)": [3.06], "C6–Al(s)": [2.07], "H10–Ru(s)": [1.69], "H10–Al(s)": [1.87]}, "own_bonds_Å": {"Al1–C2": 1.93, "Al1–C6": 2.21}, "bader_charge_e": 0.5, "bader_charges_e": {"Al1": 2.46, "C2": -0.72, "C6": -0.96}, "work_function_eV": {"the_layer_alone": 6.66, "with_it": 6.08}, "wavenumbers_cm-1": "427i 60 121 127 201 218 253 297 350 379 417 539 668 681 691 698 982 1215 1243 1370 1394 1408 1415 1693 2900 2941 2944 3012 3014 3017", "to_the_nearest_spectators_Å": ["Al1–F(l) 1.84", "Al1–F(l) 1.84", "Al1–F(l) 1.87"], "structure_Å": "Al1 0.00 0.00 1.64; C2 0.13 0.26 3.56; H3 -0.21 -0.62 4.12; H4 1.17 0.45 3.86; H5 -0.47 1.12 3.89; C6 -2.16 -0.42 1.43; H7 -2.32 0.51 2.00; H8 -3.22 -0.70 1.23; H9 -1.86 -1.24 2.10; H10 -0.26 -1.03 -0.68; Al(s) -2.01 -0.37 -0.64; Ru(s) 0.19 -0.21 -2.08; F(l) 0.34 -1.77 1.28; F(l) 1.71 0.17 0.96; F(l) -0.24 1.69 0.89"}}, "notes": ["AlH(CH3)2* is bound differently on the clean face (Al to 4 Al and 1 Ru; C to 1 Al; H to 1 Al), so the two faces' values are of unlike states.", "Al(CH3)2* is bound differently on the clean face (Al to 4 Al and 1 Ru; C to 1 Al), so the two faces' values are of unlike states.", "The two faces' tops are bound in unlike ways, so their difference includes a change of path.", "Where a top lies below the reactants or the products, the barrier is only the rise to the higher of those."], "doubts": ["The barrier to getting through the layer from the gas has no estimate here, and may be what limits this step."], "notes_on_the_results": {"doubts": ["AlH(CH3)2*, with the layer, moves an atom of the slab by about 0.95 Å, so it doesn't simply lie on the face as that was cut.", "Al(CH3)2*, with the layer, moves an atom of the slab by about 0.92 Å, so it doesn't simply lie on the face as that was cut.", "H*, with the layer, moves an atom of the slab by about 0.98 Å, so it doesn't simply lie on the face as that was cut.", "The top, with the layer, moves an atom of the slab by about 1.03 Å, so it doesn't simply lie on the face as that was cut."]}, "run_times": ["a search for a fragment's layers with the learned potential PET-MAD (109 atoms): 2,915 s on 16 vCPUs (AMD EPYC).", "anneals by molecular dynamics, and relaxations with a learned potential, and not DFT (98 atoms): 119 s on one shared H100.", "relaxations with a learned potential, and not DFT (98 atoms): 1 s on one shared H100.", "rev-vdW-DF2 relaxation of a slab in our DFT code, 5 runs (98 atoms): 76 to 204 s each on 16 vCPUs (AMD EPYC, Intel Xeon).", "rev-vdW-DF2 single point on a slab in our DFT code, with a search for lower electronic states, 4 runs (98 to 108 atoms): 65 to 380 s each on 16 vCPUs (AMD EPYC, Intel Xeon).", "a search for a fragment's poses with the learned potential PET-MAD (94 atoms): 849 s on 16 vCPUs (AMD EPYC).", "a search for a step's saddles with the learned potential PET-MAD, 2 runs (94 to 108 atoms): 1,512 to 1,784 s each on 16 vCPUs (AMD EPYC, Intel Xeon).", "a search for a fragment's poses among spectators with the learned potential PET-MAD (108 atoms): 2,497 s on 16 vCPUs (Intel Xeon).", "rev-vdW-DF2 search for a saddle and its ends in our DFT code, with the learned potential PET-MAD choosing the steps (108 atoms): 754 s on 16 vCPUs (Intel Xeon).", "r²SCAN+rVV10 single point on a slab in our DFT code, with a search for lower electronic states, 2 runs (98 to 108 atoms): 108 to 379 s each on 16 vCPUs (AMD EPYC, Intel Xeon).", "optB88-vdW single point on a slab in our DFT code, with a search for lower electronic states, 2 runs (98 to 108 atoms): 55 to 60 s each on 16 vCPUs (AMD EPYC).", "RPBE single point on a slab in our DFT code, with a search for lower electronic states, 2 runs (98 to 108 atoms): 24 to 36 s each on 16 vCPUs (AMD EPYC).", "rev-vdW-DF2 force constants of an adsorbate by finite differences in our DFT code, 2 runs (108 atoms): 416 to 2,089 s each on 16 vCPUs (AMD EPYC, Intel Xeon)."]}